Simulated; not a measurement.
{"formula": "TaMnFeIr", "space_group": "F-43m", "property": "Mössbauer parameters", "of": {"nucleus": "193Ir"}, "method": {"name": "r²SCAN", "program": "dft", "known_error": "In our tests its isomer shifts missed 7 measured ones by 0.12 mm/s on average, of a range of 2.5, but none was in an alloy."}, "notes": ["The parameters are for atoms at rest. They are calculated with harder PAW data than usual. Velocities are for the γ ray of 73 keV.", "The hyperfine field rests on the calculated magnetic order, leaves out its orbital and dipolar parts, which can be as large, and isn't given as a value. It has hardly been tested at this nucleus, and may be several times off.", "The isomer shift is against Ir metal, from the density at the nucleus by a straight line that is fitted to the measured shifts of 7 sites. So few sites make the known error itself unsure, and five of them are complex ions, which we calculated in salts of our own choice.", "The values leave out spin–orbit coupling.", "The remaining notes are on the crystal's structure and ground state.", "r²SCAN puts the magnetic metals Cr, Fe and Co too low in energy beside many of their compounds, so one that has been made can seem unstable, most of all where that element is among its competing phases.", "r²SCAN can give a metal moments that are too large, or that the real one lacks, and can choose the wrong order."], "values": {"sites": {"Ir": {"isomer_shift_mm_per_s": 1.53, "quadrupole_splitting_mm_per_s": 0, "contact_hyperfine_field_T": null}}}, "structure": {"cell": {"a": 6.108}, "sites": [["Ta", "4a", 0, 0, 0], ["Mn", "4b", 0.5, 0.5, 0.5], ["Fe", "4c", 0.25, 0.25, 0.25], ["Ir", "4d", 0.75, 0.75, 0.75]], "relaxed_in": "r²SCAN", "starting_structure": "a calculated one from the Alexandria database"}, "ground_state": {"method": "r²SCAN", "program": "dft", "energy_above_hull_meV_per_atom": 23, "magnetic_order": "ferromagnetic"}, "notes_on_the_results": {"notes": ["At Ir the calculation gives a contact hyperfine field of −72.0 T, counted as positive along the crystal's net spin moment.", "By Löwdin's projections, Ir's d orbitals hold 7.98 electrons. These counts move charge from anions to cations, so they compare only between sites with like neighbours, and to about 0.03 electron."]}, "run_times": {"this_property": ["r²SCAN single point with electric field gradients (4 atoms, 26×26×26 k-mesh, spin-polarised, 800 eV cutoff): 3.4 min on 16 vCPUs (Intel Xeon).", "r²SCAN single point with electric field gradients (4 atoms, 19×19×19 k-mesh, spin-polarised, 800 eV cutoff): 5.6 min on 4 vCPUs (Intel Xeon).", "r²SCAN single point (4 atoms, 16×16×16 k-mesh, spin-polarised): 1.7 min on 4 vCPUs (Intel Xeon).", "Together these used 84 vCPU-minutes."]}}